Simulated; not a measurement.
{"defect": "Al in place of W", "place": "in the electrode's outer plane at interface 1", "stack": "amorphous Al₂O₃ between W(110) electrodes with 6.2 more O per nm²", "series": ["The electrode's outermost W site at interface 1, in a stack of amorphous Al₂O₃ between W(110) electrodes with 6.2 more O per nm², by what takes it", "Al in place of W, in a stack of amorphous Al₂O₃ between W(110) electrodes with 6.2 more O per nm², by its depth"], "model": "The clean cell has 259 atoms and an area of 114 Å², with sides of 10.4 and 11.0 Å. It repeats the electrode and the oxide with no vacuum, so it's a shorted capacitor with two interfaces, whose outer planes of metal are 19.1 Å apart. The electrode is 5 atomic planes of bcc W(110). It has r²SCAN's lattice. The oxide has 7 O atoms beyond its formula for each interface. So thin a glass lies partly in layers along the electrodes. The learned potential PET-MAD melted the oxide and cooled it over 19 ps to its bulk's density, with springs that kept the electrode whole and the layers from mixing. r²SCAN took the lowest of 3 such stacks, tried 14 local disturbances on it (none of the last round lowered it by over 0.06 eV), and relaxed its atoms and period. It is one model, and a real interface has many structures. A barrier comes from a straight line through the oxide's inner potentials, extended towards the metal, though in a glass they can bend. ", "method": "Plane-wave PAW DFT, with waves that fade out about a cutoff of 510 eV and end at 561, a shifted 2×2×1 k-mesh and 0.2 eV of Gaussian smearing, extrapolated to none. The meta-GGA r²SCAN relaxed all the atoms. The screened hybrid HSE06, the meta-GGA LAK and the GGA PBEsol are single points on its structures. Each functional's last run had a search for lower electronic states, and a free spin unless a note says otherwise. A hybrid gives the oxide the widest gap of these, and is the least suited to the metal. The learned potential PET-MAD relaxed 11 starts at this site. r²SCAN relaxed 1 of the resulting forms. Before r²SCAN's lowest form was chosen, another learned potential relaxed 64 distortions of the best so far, and r²SCAN relaxed 1 of the new forms that it gave. The lattice is the clean stack's. Every formation energy includes r²SCAN's step to a 4×4×1 mesh, which is +0.06 eV. The oxide's band edges are its bulk's in the same functional, lined up by the potential at its inner atoms. A glass's lie in the tails of its bands. The cell is neutral, so any charge on the defect comes from the electrodes, whose Fermi level sets it. Every value is for this cell's 8.8 × 10¹³ defects per cm², with no correction to a lone defect. Inside the oxide that density favours smaller charges, lowers a positive defect's levels and raises a negative one's. No value has vibrations or temperature.", "known_errors": "Against 10 measured barriers for electrons, in stacks with stoichiometric interfaces, HSE06 was 1.34 eV off on average (42% of their size), mostly too low. That failed our check, as it did no better between like cases than predicting no change. Against 8 measured barriers for electrons, in stacks with oxidised interfaces, HSE06 was 0.80 eV off on average (25% of their size), mostly too low. That failed our check, as it did no better between like cases than predicting no change. A defect's shift of the barrier had the measured sign in 9 of 9 cases in HSE06, as a median over sites, though 7 of those medians were under 0.1 eV. No formation energy or size of a shift was checked. Where this model's barriers differ from a real gate's, a defect inside the oxide can take another charge there, and its energy differs by about its charge times that. In r²SCAN, doubling the cell's area (at one k-point) lowered the formation energies of charged defects inside the oxide by 0.07 to 0.21 eV in HfO₂ (four cases, averaging 3.5% of their mean size) and by 0.4 to 0.5 eV in SiO₂ (three, 23%). It moved two in amorphous Al₂O₃ by −0.1 and +0.7 eV, the second of which had rebuilt the small cell's glass, and two at an interface by up to 0.06 eV. A harder search, from other random starts, agreed within 0.02 eV in 22 of 23 sampled cases, and lowered one O vacancy in a glass by 1.4 eV (23%). Both used only PET-MAD. Further starts from another learned potential lowered 5 of 50 cases by over 0.1 eV, by a median of 0.4 eV (19%) and up to 4.8, and the method says whether this case had those. No search annealed, so a lower form can still be missed, above all in a glass.", "notes": ["In r²SCAN the bonding also changed over 5 Å from the defect (Al126–O228), which is particular to this model, and the bands' shifts include that dipole. Atoms there moved by up to 1.0 Å, so in another cell the energy could differ by half an eV or more.", "The barrier's shift is this form's, and not the defect's in general. In r²SCAN another form, in which no atom has left its site, is 0.24 eV higher, and at this cell's density shifts it by +0.05 eV instead of +0.66.", "In HSE06 and LAK the program warned that some Bader basins are unstable, as they can be in a metal, so those atoms' charges are less sure."], "conventions": "A formation energy exchanges atoms with fcc Al and bcc W. A solid element has its r²SCAN structure and no spin, and a hybrid's energy for a metal is a doubtful zero. Edges and peaks count from the Fermi level, and the near atoms' places from the defect, with z rising through the oxide from interface 1 to 2. The barrier runs from the Fermi level to the oxide's conduction edge. The bands' shift fades towards a far electrode because the two are shorted. The barrier's shift follows that of the bands back to the nearer interface, and a positive one raises the electrode's effective work function.", "the_site_in_the_clean_stack_in_r²SCAN": [{"atom": "W80", "bonds_angstrom": ["O 2.11", "O 2.14", "W 2.62", "W 2.65", "W 2.70", "W 2.76", "W 3.09", "W 3.26"], "bader_charge": 0.52}], "electron_barrier_of_the_clean_interface_eV": {"HSE06": 1.41, "LAK": 1.11, "r²SCAN": 1.11, "PBEsol": 0.68}, "shift_of_that_barrier_eV": {"HSE06": 0.68, "LAK": 0.68, "r²SCAN": 0.66, "PBEsol": 0.61}, "agreement_of_the_functionals": {"formation_energy": "the same sign in all, with a spread of 0.11 eV, or 14% of its mean size", "shift_of_the_barrier": "the same sign in all, with a spread of 0.07 eV, or 11% of its mean size"}, "relaxed_structure": {"r²SCAN": {"bonds_angstrom": {"Al260": {"O247": 1.95, "W79": 2.65, "W76": 2.71, "W49": 2.73, "W64": 2.78, "W67": 2.84, "W59": 3.12, "W54": 3.16, "W78": 3.18}}, "new_bonds_between_host_atoms_angstrom": {"O101–Al165": 1.85, "O101–Al201": 1.84, "Al126–O228": 1.87}, "broken_bonds_angstrom": {"W78–O101": 3.23, "Al165–O228": 3.01}, "largest_move_of_a_host_atom_angstrom": {"within 5 Å": 1.28, "beyond": 0.97}, "near_atoms_angstrom": {"Al260": [0.0, 0.0, 0.0], "O247": [-0.45, -1.34, 1.33], "W79": [-0.18, 2.64, -0.16], "W76": [-2.6, 0.79, -0.05], "W49": [-1.13, -1.08, -2.24], "W64": [1.3, 0.96, -2.26], "W71": [0.29, -2.82, 0.0], "W67": [2.75, -0.73, 0.15], "Al165": [0.79, -1.3, 2.68], "W65": [-2.32, -2.04, 0.04], "W59": [-1.34, 1.66, -2.28], "O101": [2.23, -0.24, 2.2], "W54": [1.5, -1.73, -2.18], "W78": [2.42, 2.06, -0.07], "O252": [1.88, -2.4, 1.23], "O237": [0.22, -0.1, 3.87], "O248": [-3.76, 1.05, 1.52]}}}, "other_minima_without_the_electronic_search": {"r²SCAN": [{"eV_higher": 0.24, "bonded_to": "five W and two O"}]}, "electrons": {"HSE06": {"oxide_edges_nearest_the_defect_in_the_clean_stack_eV": {"valence": -4.03, "conduction": 1.41}, "bader_charges": {"Al260": 1.69, "O247": -1.56, "W79": -0.07, "W76": 0.17, "W49": -0.26, "W64": -0.07, "W67": 0.7}, "their_changes_from_the_clean_stack": {"O247": -0.19, "W79": -0.34, "W76": -0.25, "W49": -0.23, "W64": -0.11, "W67": -0.18}, "spin_on_the_near_atoms_muB": 0.0, "shift_of_the_oxide's_bands_eV_by_distance_from_that_interface": {"4 Å": 0.33, "7 Å": 0.42, "10 Å": 0.44, "12 Å": 0.31, "15 Å": 0.14}}, "LAK": {"oxide_edges_nearest_the_defect_in_the_clean_stack_eV": {"valence": -3.38, "conduction": 1.11}, "bader_charges": {"Al260": 1.77, "O247": -1.57, "W79": -0.11, "W76": 0.14, "W49": -0.28, "W64": -0.06, "W67": 0.67}, "their_changes_from_the_clean_stack": {"O247": -0.18, "W79": -0.37, "W76": -0.28, "W49": -0.25, "W64": -0.12, "W67": -0.21}, "spin_on_the_near_atoms_muB": 0.0, "shift_of_the_oxide's_bands_eV_by_distance_from_that_interface": {"4 Å": 0.32, "7 Å": 0.42, "10 Å": 0.44, "12 Å": 0.31, "15 Å": 0.14}}, "r²SCAN": {"oxide_edges_nearest_the_defect_in_the_clean_stack_eV": {"valence": -3.26, "conduction": 1.11}, "bader_charges": {"Al260": 1.71, "O247": -1.55, "W79": -0.1, "W76": 0.15, "W49": -0.26, "W64": -0.07, "W67": 0.67}, "their_changes_from_the_clean_stack": {"O247": -0.2, "W79": -0.35, "W76": -0.25, "W49": -0.24, "W64": -0.11, "W67": -0.19}, "spin_on_the_near_atoms_muB": 0.0, "shift_of_the_oxide's_bands_eV_by_distance_from_that_interface": {"4 Å": 0.32, "7 Å": 0.4, "10 Å": 0.43, "12 Å": 0.31, "15 Å": 0.13}}, "PBEsol": {"oxide_edges_nearest_the_defect_in_the_clean_stack_eV": {"valence": -2.94, "conduction": 0.68}, "bader_charges": {"Al260": 1.52, "O247": -1.51, "W79": -0.04, "W76": 0.19, "W49": -0.22, "W64": -0.07, "W67": 0.69}, "their_changes_from_the_clean_stack": {"O247": -0.21, "W79": -0.29, "W76": -0.2, "W49": -0.2, "W64": -0.11, "W67": -0.15}, "spin_on_the_near_atoms_muB": 0.0, "shift_of_the_oxide's_bands_eV_by_distance_from_that_interface": {"4 Å": 0.3, "7 Å": 0.37, "10 Å": 0.4, "12 Å": 0.28, "15 Å": 0.12}}}, "run_times": ["search of the defect's forms with the learned potential PET-MAD (259 atoms): 199 s on 16 vCPUs (AMD EPYC).", "relaxation with r²SCAN, 3 runs (259 atoms): 66 to 358 s each on 16 vCPUs (AMD EPYC, Intel Xeon, Intel Xeon 6975P-C).", "single point with r²SCAN, 3 runs (259 atoms): 133 to 381 s each on 32 vCPUs (AMD EPYC, Intel Xeon).", "relaxations with a learned potential, and not DFT (259 atoms): 14 s on one shared H100.", "relaxation with r²SCAN (259 atoms): 13 s on one H100.", "single point with r²SCAN (259 atoms): 34 s on one H100.", "single point with HSE06 (259 atoms): 115 s on one H200.", "single point with HSE06 (259 atoms): 4,644 s on 60 vCPUs (Intel Xeon).", "single point with LAK, 2 runs (259 atoms): 511 to 1,736 s each on 32 vCPUs (AMD EPYC, AMD EPYC 9755).", "single point with PBEsol, 2 runs (259 atoms): 203 to 558 s each on 32 vCPUs (AMD EPYC, AMD EPYC 9755)."]}